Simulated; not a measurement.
{"formula": "Na2Li2PbO4", "space_group": "C2/m", "property": "Bader charges", "method": {"name": "r²SCAN, with Bader's analysis of the density", "program": "our DFT code", "known_error": "In our tests on over 100 crystals, our DFT code's and VASP's mean charges of an element differed by 0.01 e in the median, and by about 0.3 e at most, in perchlorates, where our DFT code's match a calculation with all the electrons."}, "notes": ["Sites are numbered by element in the order of the structure's list, and are given only where an element's atoms differ by 0.05 e or more.", "A Bader charge is not an oxidation state: in a salt it's usually smaller, and in an alloy it also counts how the atoms share the space.", "Our own script averages the atoms' charges, and gives any maximum of the density on a bond between two like atoms of a non-metal or metalloid to those atoms.", "The values leave out spin–orbit coupling.", "The remaining notes are on the crystal's structure and ground state.", "The gap in r²SCAN is typically 20 to 30% too narrow, by our tests."], "values": {"mean_charges_e": {"Na": 0.87, "Li": 0.88, "Pb": 2.0, "O": -1.37}, "charges_of_unlike_sites_e": {"O1": -1.42, "O2": -1.32}, "mean_basin_volumes_Å3": {"Na": 9.0, "Li": 3.0, "Pb": 14.1, "O": 18.3}}, "structure": {"cell": {"a": 11.058, "b": 3.29, "c": 7.89, "beta": 128.09}, "sites": [["Na", "4i", 0.1764, 0, 0.7848], ["Li", "4i", 0.3428, 0, 0.6179], ["Pb", "2a", 0, 0, 0], ["O", "4i", 0.2199, 0, 0.3109], ["O", "4i", 0.4348, 0, 0.1239]], "relaxed_in": "r²SCAN", "starting_structure": "a calculated one from the Alexandria database"}, "ground_state": {"method": "r²SCAN", "program": "our DFT code", "energy_above_hull_meV_per_atom": 28, "magnetic_order": "none"}, "run_times": {"this_property": ["Our DFT code, r²SCAN single point with Bader charges (9 atoms, 375 k-points): 19 s on 4 vCPUs (Intel Xeon)."]}}